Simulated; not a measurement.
{"formula": "Fe2OsCl8", "space_group": "P-1", "property": "band gap", "method": {"name": "HSE06, without phonons or spin–orbit coupling", "program": "dft", "known_error": "In our tests on 44 magnetic insulators of 3d metals, HSE06 missed the measured gap, mostly an edge of absorption, by 0.7 eV on average, and was usually too wide."}, "notes": ["Those differ slightly, which adds to the error of any difference between the runs, and can by itself fail a check.", "Whether the gap is direct is judged in the zone of the magnetic cell, which is twice as large as the crystal's primitive cell and folds its bands.", "HSE06 can hold up moments and open a false gap in a compound that is really a metal, as many with one d electron or a mixed valence are.", "HSE06 with spin–orbit coupling isn't set up here for magnets.", "Spin–orbit coupling, which is left out, may change this gap.", "An atomic sphere holds only a third to three quarters of a 4d or 5d ion's spin.", "The remaining notes are on the crystal's structure and ground state.", "r²SCAN+U+rVV10 can choose the wrong magnetic order, or give one to a crystal that really has none."], "caution": "The crystal's structure or ground state is in some doubt; see the notes after the results.", "structure": {"cell": {"a": 6.166, "b": 6.698, "c": 6.841, "alpha": 116.53, "beta": 91.05, "gamma": 90.45}, "sites": [["Fe", "2i", 0.4846, 0.7271, 0.725], ["Os", "1a", 0, 0, 0], ["Cl", "2i", 0.1579, 0.1169, 0.3415], ["Cl", "2i", 0.1633, 0.6506, 0.8833], ["Cl", "2i", 0.3165, 0.1176, 0.8881], ["Cl", "2i", 0.3617, 0.6336, 0.3699]], "relaxed_in": "r²SCAN+U+rVV10 (U = 2.5 eV on Fe)", "starting_structure": "a calculated one from the Alexandria database"}, "values": {"band_gap_eV": 1.31, "gap_type": "direct", "least_direct_gap_eV": 1.31, "band_gap_with_spin_orbit_eV": null, "sizes_of_the_largest_moments_within_atomic_spheres_μB": {"Fe": 3.53, "Os": 1.21}}, "ground_state": {"method": "r²SCAN+U+rVV10", "program": "dft", "energy_above_hull_meV_per_atom": 25, "band_gap_eV": 0.49, "magnetic_order": "antiferromagnetic"}, "notes_on_the_results": {"notes": ["The remaining notes are on the crystal's structure and ground state.", "The crystal's relaxation began in space group C2/m with 11 atoms in the primitive cell, and didn't keep that symmetry.", "The ground state leaves out spin–orbit coupling, which is strong on Os, and can change or remove the moments, and with them the order and any gap.", "A further run with spin–orbit coupling ended with markedly other moments than the ground state's, which may or may not be the coupling's doing."]}, "run_times": {"this_property": ["HSE06 single point with band energies (22 atoms, 18 k-points, bands at 9 k-points, spin-polarised): 4.0 min on 32 vCPUs (Intel Xeon).", "PBEsol+U single point (22 atoms, 9 k-points, spin-polarised): 19 s on 4 vCPUs (Intel Xeon).", "PBEsol+U single point (22 atoms, 9 k-points, spin-polarised): 11 s on 16 vCPUs (Intel Xeon).", "PBEsol+U search for the lowest filling of the orbitals (22 atoms, 9 k-points, spin-polarised, light settings): 12 min on 4 vCPUs (Intel Xeon).", "HSE06 single point with band energies (22 atoms, 18 k-points, bands at 9 k-points, spin-polarised): 10 min on 32 vCPUs (Intel Xeon).", "Together these used 8.4 vCPU-hours."]}}